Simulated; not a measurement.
{"formula": "Ca4AuSn8", "space_group": "Pmm2", "property": "relaxed structure and formation energy", "method": {"name": "r²SCAN", "program": "dft", "known_error": "On alloys and other crystals with few anions or none in our tests, it missed measured formation enthalpies by 0.05 eV per atom and volumes by 1.5% on average. Its competing phases and elements may have used any of our builds. Put on one zero, their energies agreed within 0.13 meV per atom in nine of ten, but about one magnetic run in fifty ended in another state."}, "notes": ["The values with spin–orbit coupling rest on a further run, with no atom moved. All the others leave it out.", "The hull is built from a list of measured and predicted phases of these elements, in the same method. Most of those were relaxed by a learned potential and then loosely by DFT, which in a few left the potential's cell as it was.", "In our tests the cohesive energies of 22 transition metals missed by 0.4 eV per atom on average, and a compound carries its elements' errors in proportion.", "The states at the Fermi level are averaged over about 0.1 eV.", "A label such as Ca1 counts that element's sites, in the structure's order.", "The formation energy is relative to fcc Ca, fcc Au and grey Sn.", "Our list of phases has no other structure of this formula, so none was compared.", "r²SCAN puts grey tin, the reference for Sn, about 0.1 eV per atom too far below white tin, the metal (against the real difference in Mehl et al., arXiv:2010.07168). So a metal's formation energy can be about 0.1 eV too high for each Sn atom, as our fit to measured intermetallics also finds, with a wide scatter. That changes its energy above the hull only where elemental Sn is a competing phase."], "values": {"formation_energy_eV_per_atom": -0.448, "energy_above_hull_meV_per_atom": 117, "cohesive_energy_eV_per_atom": 3.36, "band_gap_eV": 0.0, "states_at_fermi_level_per_eV_per_atom": 0.45, "unenhanced_sommerfeld_coefficient_mJ_per_K2_per_mol_of_atoms": 1.06, "density_g_per_cm3": 6.04, "volume_Å3_per_atom": 27.64, "magnetic_order": "none", "formation_energy_with_spin_orbit_eV_per_atom": -0.451, "band_gap_with_spin_orbit_eV": 0.0, "states_at_fermi_level_with_spin_orbit_per_eV_per_atom": 0.45, "dimensions_of_bonding": 3, "is_polar": true, "nearest_neighbours_Å": {"Au–Sn": 2.65, "Sn–Sn": 2.92, "Ca–Sn": 3.21, "Ca–Au": 3.39}, "neighbours": {"Ca1": "10 Sn at 3.31 to 3.61 Å", "Ca2": "10 Sn at 3.21 to 3.44 Å", "Ca3": "10 Sn at 3.24 to 3.46 Å", "Ca4": "4 Au at 3.39 Å and 8 Sn (4 at 3.51, 2 at 3.65 and 2 at 3.72 Å) [2 more Sn at 4.09 Å]", "Au": "5 Sn (1 at 2.65, 2 at 2.83 and 2 at 2.86 Å) and 4 Ca at 3.39 Å", "Sn1": "4 Sn at 3.18 Å and 4 Ca (2 at 3.34 and 2 at 3.44 Å)", "Sn2": "1 Au at 2.65 Å, 2 Sn at 2.93 Å and 6 Ca (2 at 3.25 and 4 at 3.51 Å)", "Sn3 and Sn7": "2 Sn at 2.92 Å (99° apart) and 6 Ca at 3.24 to 3.61 Å", "Sn4 and Sn6": "2 Au at 2.83 to 2.86 Å (103 to 106° apart), 4 Sn at 3.18 Å and 4 Ca at 3.37 to 3.72 Å", "Sn5": "6 Sn (2 at 2.93, 2 at 3.66 and 2 at 3.71 Å) and 4 Ca at 3.21 Å", "Sn8": "6 Sn (4 at 3.18 and 2 at 3.66 Å) and 4 Ca (2 at 3.32 and 2 at 3.46 Å)"}, "lowest_mixture_of_other_formulas": [{"formula": "CaSn2", "space_group": "R-3m", "share_of_atoms": 0.692, "formation_energy_eV_per_atom": -0.548, "structure_is_by_analogy": true}, {"formula": "CaAuSn", "space_group": "Pnma", "share_of_atoms": 0.231, "formation_energy_eV_per_atom": -0.802, "structure_is_from": "the Materials Project"}, {"formula": "Sn", "share_of_atoms": 0.077}], "energy_above_that_mixture_meV_per_atom": 117}, "structure": {"cell": {"a": 4.437, "b": 4.564, "c": 17.742}, "sites": [["Ca", "1a", 0, 0, 0], ["Ca", "1b", 0, 0.5, 0.4781], ["Ca", "1c", 0.5, 0, 0.1926], ["Ca", "1d", 0.5, 0.5, 0.6916], ["Au", "1a", 0, 0, 0.7575], ["Sn", "1a", 0, 0, 0.3332], ["Sn", "1a", 0, 0, 0.6082], ["Sn", "1b", 0, 0.5, 0.1578], ["Sn", "1b", 0, 0.5, 0.8551], ["Sn", "1c", 0.5, 0, 0.5005], ["Sn", "1c", 0.5, 0, 0.8569], ["Sn", "1d", 0.5, 0.5, 0.0506], ["Sn", "1d", 0.5, 0.5, 0.3389]], "relaxed_in": "r²SCAN", "before_relaxation": {"source": "a calculated one from the Alexandria database", "space_group": "Pmm2", "cell": {"a": 4.51, "b": 4.654, "c": 17.215}, "sites": [["Ca", "1a", 0, 0, 0], ["Ca", "1b", 0, 0.5, 0.4732], ["Ca", "1c", 0.5, 0, 0.1846], ["Ca", "1d", 0.5, 0.5, 0.6875], ["Au", "1a", 0, 0, 0.7565], ["Sn", "1a", 0, 0, 0.3263], ["Sn", "1a", 0, 0, 0.6014], ["Sn", "1b", 0, 0.5, 0.1579], ["Sn", "1b", 0, 0.5, 0.8576], ["Sn", "1c", 0.5, 0, 0.4857], ["Sn", "1c", 0.5, 0, 0.8569], ["Sn", "1d", 0.5, 0.5, 0.0413], ["Sn", "1d", 0.5, 0.5, 0.3319]]}}, "notes_on_the_results": {"notes": ["DFT reaches this structure both by itself and after a learned potential has taken the relaxation's first steps. No distortion of lower symmetry was looked for, except any that an order of spins or orbitals brings, so the crystal may be unstable against one.", "No lower state came from starting with parallel or opposed spins."]}, "run_times": {"relaxation_and_ground_state": ["The learned potential PET-MAD, first guess at the structure, which DFT may not use (13 atoms): 13 s on 4 vCPUs (Intel Xeon).", "r²SCAN single point, 14 runs (13 atoms): from 33 s to 2.5 min (both of those: 98 k-points, spin-polarised, light settings) on 4 vCPUs, summing to 19 min.", "r²SCAN single point, 10 runs: from 15 s (13 atoms, 256 k-points) to 1.7 min (26 atoms, 56 k-points, spin-polarised, light settings) on 16 vCPUs, summing to 8.6 min.", "r²SCAN relaxation, 5 runs (13 atoms): from 12 s (50 k-points, 5 steps) to 62 s (256 k-points, 6 steps) on 16 vCPUs, summing to 2.7 min.", "r²SCAN single point with band energies (13 atoms, 140 k-points, bands at 138 k-points): 66 s on 16 vCPUs (Intel Xeon).", "r²SCAN single point with density of states (13 atoms, 50 k-points, 400-point k-mesh for the density of states): 23 s on 16 vCPUs (AMD EPYC).", "r²SCAN+SOC single point with density of states (13 atoms, 50 k-points, 400-point k-mesh for the density of states): 77 s on 16 vCPUs (Intel Xeon).", "Together these used 5.0 vCPU-hours."]}}